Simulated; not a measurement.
{"formula": "Ir8Zn", "space_group": "I4/mmm", "property": "relaxed structure and formation energy", "method": {"name": "r²SCAN", "program": "our DFT code", "known_error": "On alloys and other crystals with few anions or none in our tests, it missed measured formation enthalpies by 0.05 eV per atom and volumes by 1.5% on average. Its competing phases and elements may have used any of our builds. Put on one zero, their energies agreed within 0.13 meV per atom in nine of ten, but about one magnetic run in fifty ended in another state."}, "notes": ["A learned potential took the relaxation's first steps, and DFT finished it. No distortion of lower symmetry was looked for, except any that an order of spins or orbitals brings, so the crystal may be unstable against one.", "The values with spin–orbit coupling rest on a further run, with no atom moved. All the others leave it out. In our tests on six compounds, our DFT code and VASP differed by 0.01 eV per atom on average in the coupling's effect on the formation energy.", "The hull is built from a list of measured and predicted phases of these elements, in the same method. Most of those were relaxed by a learned potential and then loosely by DFT, which in a few left the potential's cell as it was.", "In our tests the cohesive energies of 22 transition metals missed by 0.4 eV per atom on average, and a compound carries its elements' errors in proportion.", "The states at the Fermi level are averaged over about 0.1 eV.", "A label such as Ir1 counts that element's sites, in the structure's order.", "The formation energy is relative to fcc Ir and hcp Zn.", "Our list of phases has no other structure of this formula, so none was compared."], "values": {"formation_energy_eV_per_atom": 0.026, "energy_above_hull_meV_per_atom": 80, "cohesive_energy_eV_per_atom": 6.47, "band_gap_eV": 0.0, "states_at_fermi_level_per_eV_per_atom": 0.88, "unenhanced_sommerfeld_coefficient_mJ_per_K2_per_mol_of_atoms": 2.09, "density_g_per_cm3": 20.83, "volume_Å3_per_atom": 14.2, "magnetic_order": "none", "formation_energy_with_spin_orbit_eV_per_atom": 0.013, "band_gap_with_spin_orbit_eV": 0.0, "states_at_fermi_level_with_spin_orbit_per_eV_per_atom": 0.87, "dimensions_of_bonding": 3, "is_polar": false, "nearest_neighbours_Å": {"Ir–Ir": 2.65, "Ir–Zn": 2.71}, "neighbours": {"Ir1": "10 Ir at 2.65 to 2.78 Å and 2 Zn at 2.75 Å [cuboctahedron]", "Ir2": "11 Ir (2 at 2.68, 4 at 2.72 and 5 at 2.73 Å) and 1 Zn at 2.71 Å [cuboctahedron]", "Zn": "12 Ir (4 at 2.71 and 8 at 2.75 Å) [cuboctahedron]"}, "shortest_distances_of_other_pairs_Å": {"Zn–Zn": 3.85}, "lowest_mixture_of_other_formulas": [{"formula": "Ir", "share_of_atoms": 0.556}, {"formula": "Ir3Zn", "space_group": "Imm2", "share_of_atoms": 0.444, "formation_energy_eV_per_atom": -0.122, "structure_is_from": "OQMD"}], "energy_above_that_mixture_meV_per_atom": 80}, "structure": {"cell": {"a": 8.145, "c": 3.852}, "sites": [["Ir", "8h", 0.3292, 0.3292, 0], ["Ir", "8i", 0.3325, 0, 0], ["Zn", "2a", 0, 0, 0]], "relaxed_in": "r²SCAN", "before_relaxation": {"source": "a calculated one from the Open Quantum Materials Database", "space_group": "I4/mmm", "cell": {"a": 8.21, "c": 3.88}, "sites": [["Ir", "8h", 0.3292, 0.3292, 0], ["Ir", "8i", 0.3326, 0, 0], ["Zn", "2a", 0, 0, 0]]}}, "notes_on_the_results": {"notes": ["No lower state came from starting with parallel or opposed spins."]}, "run_times": {"relaxation_and_ground_state": ["The learned potential PET-MAD, first guess at the structure, which DFT may not use (9 atoms): 10 s on 4 vCPUs (AMD EPYC).", "Our DFT code, r²SCAN single point, 9 runs: from 13 s (9 atoms, 81 k-points, spin-polarised) to 50 s (18 atoms, 160 k-points, spin-polarised, light settings) on 4 vCPUs (Intel Xeon), summing to 4.3 min.", "Our DFT code, r²SCAN single point, 3 runs (spin-polarised, light settings): from 12 s to 16 s (both of those: 9 atoms, 320 k-points) on 16 vCPUs (Intel Xeon), summing to 44 s.", "Our DFT code, r²SCAN relaxation (9 atoms, 320 k-points, 6 steps): 39 s on 4 vCPUs (Intel Xeon).", "Our DFT code, r²SCAN single point with band energies (9 atoms, 360 k-points, bands at 159 k-points): 27 s on 4 vCPUs (Intel Xeon).", "Our DFT code, r²SCAN single point with density of states (9 atoms, 192 k-points, 1,536-point k-mesh for the density of states): 42 s on 4 vCPUs (Intel Xeon).", "Our DFT code, r²SCAN+SOC single point with density of states (9 atoms, 192 k-points, 1,536-point k-mesh for the density of states): 29 s on 16 vCPUs (Intel Xeon).", "Together these used 45 vCPU-minutes."]}}